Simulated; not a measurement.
{"formula": "Rb2CO3", "space_group": "P2_1/c", "property": "relaxed structure and ground state", "method": {"name": "LAK", "program": "VASP 6.6.1", "in_general": "The crystal is relaxed with density functional theory in VASP, a plane-wave PAW code, using LAK, a meta-GGA functional, with spin. DFT starts from a learned potential's guess (PET-MAD or PET-OMat) where that lies near the starting structure, and from the starting structure too where the guess goes far. A few collinear magnetic orders are tried wherever a moment survives, and the relaxation keeps the starting symmetry unless such an order lowers it. All this is at 0 K, for perfectly ordered crystals, without zero-point energy, spin–orbit coupling, a Hubbard U or long-range dispersion forces. VASP gives the energies, forces and stresses, and our own optimiser moves the atoms and the cell, with the stress corrected for the finite cutoff."}, "structure": {"cell": {"a": 5.867, "b": 10.162, "c": 7.119, "beta": 99}, "sites": [["Rb", "4e", 0.2352, 0.2339, 0.4714], ["Rb", "4e", 0.2585, 0.5827, 0.2922], ["C", "4e", 0.2543, 0.5819, 0.7469], ["O", "4e", 0.0958, 0.6336, 0.8311], ["O", "4e", 0.2358, 0.0389, 0.1879], ["O", "4e", 0.4317, 0.6507, 0.7182]], "relaxed_in": "LAK", "starting_structure": "a measured one from the Crystallography Open Database", "before_relaxation": {"space_group": "P2_1/c", "cell": {"a": 5.875, "b": 10.129, "c": 7.307, "beta": 97.29}, "sites": [["Rb", "4e", 0.2386, 0.2344, 0.4765], ["Rb", "4e", 0.2568, 0.5824, 0.2965], ["C", "4e", 0.2623, 0.5824, 0.7557], ["O", "4e", 0.1015, 0.6343, 0.8344], ["O", "4e", 0.2449, 0.0373, 0.1994], ["O", "4e", 0.4406, 0.6501, 0.7333]]}}, "values": {"volume_Å3_per_atom": 17.47, "density_g_per_cm3": 3.66, "formation_energy_eV_per_atom": -1.92, "band_gap_eV": 4.04, "least_direct_gap_eV": 4.04, "magnetic_order": "none"}, "measured": ["Measured at an unlisted temperature: a = 5.875 Å, b = 10.129 Å, c = 7.307 Å and β = 97.29° (Chemistry - A European Journal 11, 1119, 2005; COD 1536449). The relaxed volume is 2.8% smaller. In the measured cell, the relaxed fractional coordinates put every atom within 0.12 Å of its measured place."], "notes_on_the_results": {"notes": ["Relaxed Rb₂CO₃: space group P2_1/c, 24 atoms in the primitive cell, 17.47 Å³ per atom, 3.66 g/cm³", "Neighbours: Rb1 has 6 O at 2.76 to 2.99 Å [RbO₆ octahedron, angles 83 to 106°]. Rb2 has 9 O at 2.96 to 3.31 Å. C has 3 O (1 at 1.29 and 2 at 1.30 Å). O1 has 1 C at 1.29 Å and 5 Rb at 2.76 to 3.31 Å. O2 has 1 C at 1.30 Å and 5 Rb at 2.78 to 3.10 Å. O3 has 1 C at 1.30 Å and 5 Rb at 2.80 to 3.12 Å. The shortest Rb–C distance is 3.24 Å and Rb–Rb 3.55 Å.", "DFT ends in this structure both from the starting structure and from a learned potential's guess.", "Formation energy: −1.920 eV per atom, from bcc Rb (space group Im-3m), graphite (space group P6_3/mmc) and O₂ molecules.", "Magnetism: no moments survive from a start with parallel spins.", "Band gap (LAK): 4.04 eV, direct, at Γ. The valence bands are as high at the zone-boundary point k = (0, 0, 0.5), to within 0.01 eV. Here k is in the reciprocal axes of the conventional cell."]}, "run_times": {"this_calculation": ["VASP, LAK single point, 2 runs (24 atoms, 12 k-points, spin-polarised, light settings): 9.8 to 10 min each on 4 vCPUs (AMD EPYC).", "VASP, LAK single point (24 atoms, 48 k-points): 6.3 min on 16 vCPUs (AMD EPYC).", "The learned potential PET-OMat, finite-difference Hessian to precondition DFT's relaxation, 3 runs (24 atoms): 10 to 11 s each on 4 vCPUs (Intel Xeon), summing to 31 s.", "VASP, LAK relaxation, 3 runs (24 atoms): from 6.0 min (12 k-points, 3 steps) to 15 min (12 k-points, 9 steps) on 16 vCPUs, summing to 32 min.", "VASP, LAK single point with band energies (24 atoms, 24 k-points, bands at 102 k-points): 14 min on 16 vCPUs (Intel Xeon).", "Together these used 15 vCPU-hours."]}}